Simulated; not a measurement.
{"material": "amorphous SiO₂/largely crystalline HfO₂ with an oxide layer of 50% Bi and 50% Sc, at 3.6×10¹⁴ cations/cm²", "family": "thinner and thicker dipole layers between amorphous silica and largely crystalline hafnia", "design": {"dopant": "Sc", "codopant": "Bi", "share": 50, "cations": 4}, "added_cations_1e14_per_cm2": {"Bi": 1.81, "Sc": 1.81}, "method": "Learned potentials made this structure. NEP89 quenched the two films, and PET-MAD relaxed them, and then, with every mass set to 25 u, melted the middle of the stack at 5000 K, held it at 3200 K for 4.5 ps, cooled it to 1400 K in 9 ps and then to 100 K, and relaxed it. r²SCAN at 500 eV (PAW, Γ point, dipole correction) then relaxed it for up to 12 steps, towards 0.12 eV/Å. Atoms tagged 0 stayed where the potentials put them, and those tagged 2 moved as one body. The undoped stacks' and crystalline oxides' values were calculated beforehand in the DFT code, with the same PAW files. A threshold shift is the vacuum step of a blank, which is the same stack with a layer of HfO₂, less this stack's. The blank's layer has as many cations as this one. What HSE06 adds to the blank is taken from a blank with eight. No cell was tested for whether bonds still join the silica to the hafnia.", "check_against_measurements": "At this dose the method failed its check. With La, Al and Y, mean shifts from the blank were 0.165 V off, where predicting no shift gives 0.166, though the three came out in the measured order. From the stack with no layer, which wasn't the check's zero, they were 0.05 V off. The measured values were interpolated or scaled from other doses, and the other elements and quantities are unchecked at this one. No measured shift was compared for Bi. Measured with Sc alone, in other stacks: −0.05 V for a whole film of its oxide, with fixed charge taken out (Adachi et al., ECS Transactions 11(4), 157, 2007).", "limits": "There is no silicon channel, gate metal or fixed charge, and the layer was put at the interface by hand. The potentials have no explicit long-range electrostatics. PET-MAD's energies favour large dipoles more than r²SCAN's do, so it probably exaggerates differences between layers. The slab's free faces can set its gap. The melt's height is fixed by an assumed volume for each oxide, which the added thickness mostly repeats.", "note": "This is one small glass. Its step scatters from glass to glass by 0.6 to 1.2 V, depending on the layer, so only the mean of many is a prediction. A state's shares are as the DFT code divides it among the atoms, and another division would give other shares.", "zero_of_the_shifts": "The blank only adds HfO₂ to HfO₂, which should shift nothing, yet its vacuum step lies 0.21 ± 0.05 V from that of the stack with no layer, for an unknown cause. So the zero of these shifts is unsure by about that much, and those from the blank were mostly more negative than the measured ones.", "threshold_shift_of_all_cells_V": {"mean": -0.332, "standard_error": 0.062, "cells": 126, "mean_from_the_stack_with_no_layer": -0.119}, "r2SCAN": {"vacuum_step_hafnia_less_silica_eV": -0.875, "slab_gap_eV": 3.494, "highest_filled_state_shares": {"O": 0.95, "Si": 0.0, "Hf": 0.05, "Bi": 0.0, "Sc": 0.0}, "lowest_empty_state_shares": {"O": 0.38, "Si": 0.03, "Hf": 0.01, "Bi": 0.56, "Sc": 0.03}, "threshold_shift_V": -0.354, "largest_force_left_eV_per_angstrom": 0.07, "dopants": {"Bi": {"effective_coordination_number": 3.26, "oxygen_bond_angstrom": 2.133, "share_of_its_oxygens_on_Si": 0.75, "share_of_its_oxygens_on_Hf": 0.25}, "Sc": {"effective_coordination_number": 5.74, "oxygen_bond_angstrom": 2.112, "share_of_its_oxygens_on_Si": 0.33, "share_of_its_oxygens_on_Hf": 0.75}}, "Si_O_Si_bridges": 43, "oxygens_on_one_Si": 10, "O_O_bonds": 0}, "structure_from_the_learned_potentials": {"cell_angstrom": [10.5, 10.5, 28.0], "elements": "O Si Si O O O Si O O O O Si O Si Si O Si Si O O O Si Si O O O O O O O O O Si O O O Si Si O O O Si O O O O Si O Si O Si O O O O Si O O Si Si O O Si Si O O Si O Si O O O Hf O O Hf O O Hf O O O Hf Hf Hf O O Hf O O Hf O O Hf O O O Hf O O O O O O Hf Hf O O O O O O O O O O O Hf Hf O O O O O O Hf Hf O O Hf O O Hf Hf Hf O O O O Hf O Hf Hf Hf O O Bi Sc O O O O Bi Sc", "tags": "1101111001111010111110111011011110010100000000110000011001111100100100001221221122211221221112221111111221112112122212211121221222112222211112211111111111", "positions_angstrom": [[1.245, 2.297, 9.672], [1.597, 8.006, 9.472], [0.545, 3.571, 8.92], [7.145, 2.442, 12.232], [0.166, 4.581, 10.123], [4.714, 3.485, 12.27], [3.672, 3.615, 13.529], [4.433, 6.752, 5.334], [5.133, 9.379, 5.83], [8.327, 9.108, 10.189], [4.852, 5.539, 9.553], [9.153, 7.832, 10.721], [8.136, 10.489, 12.953], [8.955, 9.348, 6.97], [5.363, 9.785, 12.077], [5.259, 4.156, 5.39], [1.164, 7.925, 14.13], [7.851, 8.883, 13.223], [1.216, 8.927, 12.825], [5.253, 1.938, 10.235], [2.751, 7.662, 14.444], [8.358, 6.497, 8.224], [2.28, 9.649, 11.832], [4.048, 5.053, 14.294], [1.926, 0.712, 11.701], [4.256, 7.725, 7.771], [8.626, 6.569, 9.837], [2.18, 6.571, 16.975], [6.817, 6.023, 8.147], [6.312, 8.601, 12.65], [8.857, 7.888, 12.334], [7.86, 8.68, 14.808], [5.908, 0.65, 9.494], [9.848, 2.943, 7.946], [9.446, 10.3, 8.184], [3.795, 9.449, 12.426], [4.066, 5.213, 5.768], [0.698, 1.522, 11.008], [5.896, 3.523, 7.8], [5.955, 1.586, 5.874], [10.474, 4.151, 5.657], [6.244, 3.152, 6.254], [1.408, 8.662, 8.007], [2.59, 8.597, 5.766], [10.284, 9.016, 6.045], [8.441, 7.936, 7.544], [5.941, 3.004, 11.278], [10.038, 0.494, 10.57], [6.064, 0.06, 6.488], [7.864, 3.404, 6.067], [1.165, 8.214, 6.474], [2.559, 4.74, 5.32], [1.379, 4.453, 7.823], [7.511, 0.952, 9.517], [7.374, 1.805, 14.853], [1.242, 4.994, 6.271], [0.971, 6.608, 6.303], [2.475, 6.643, 9.344], [7.146, 1.248, 13.374], [8.832, 0.035, 9.639], [5.526, 9.921, 10.487], [6.684, 4.072, 10.267], [9.262, 3.897, 6.732], [3.867, 6.323, 8.56], [2.423, 9.056, 10.354], [5.434, 0.229, 7.988], [4.122, 8.143, 6.173], [0.231, 7.813, 10.333], [6.134, 4.733, 8.861], [9.126, 5.378, 7.374], [7.634, 10.082, 6.331], [3.843, 5.244, 7.367], [3.962, 2.382, 16.783], [5.654, 7.671, 20.863], [5.653, 10.394, 20.67], [0.402, 2.517, 17.303], [9.154, 7.671, 20.862], [7.406, 5.185, 22.625], [0.19, 7.672, 17.265], [0.443, 3.84, 18.775], [9.156, 10.394, 20.67], [0.403, 2.744, 22.675], [9.154, 3.892, 22.252], [9.069, 4.964, 18.482], [7.498, 2.233, 16.877], [3.903, 5.185, 22.625], [9.152, 2.42, 20.862], [5.689, 5.445, 15.413], [3.903, 7.993, 22.677], [7.403, 2.743, 22.68], [9.326, 10.386, 18.529], [0.467, 1.162, 18.981], [7.425, 6.106, 19.092], [9.155, 9.141, 22.253], [0.404, 7.993, 22.676], [0.405, 10.436, 22.627], [0.656, 9.182, 18.478], [2.115, 5.079, 18.438], [5.097, 7.564, 15.567], [5.745, 6.18, 17.278], [9.168, 3.594, 16.87], [3.896, 9.086, 19.091], [9.327, 1.123, 16.953], [0.403, 5.186, 22.625], [2.154, 3.891, 22.251], [7.467, 7.644, 16.449], [3.809, 2.524, 14.723], [5.571, 1.207, 16.957], [7.404, 10.434, 22.627], [3.891, 1.19, 18.983], [6.091, 8.751, 17.63], [9.156, 5.145, 20.667], [3.854, 6.267, 19.053], [2.155, 10.394, 20.67], [5.654, 5.145, 20.669], [5.654, 2.42, 20.864], [7.483, 0.832, 18.836], [5.654, 3.892, 22.252], [7.403, 6.556, 21.151], [3.107, 9.251, 16.809], [5.868, 3.724, 16.469], [0.396, 6.348, 18.944], [2.154, 2.419, 20.862], [5.652, 0.572, 13.037], [3.904, 2.744, 22.678], [3.904, 1.305, 21.153], [4.274, 7.742, 17.69], [7.404, 7.993, 22.679], [2.153, 5.145, 20.668], [2.154, 9.141, 22.252], [3.875, 3.863, 18.199], [8.86, 8.772, 17.481], [0.403, 6.555, 21.151], [5.655, 9.141, 22.253], [0.402, 1.305, 21.152], [2.153, 7.671, 20.86], [3.904, 10.435, 22.628], [2.176, 1.369, 16.979], [7.372, 3.557, 18.599], [2.36, 10.365, 18.497], [0.02, 2.454, 12.12], [7.403, 1.305, 21.153], [3.903, 6.556, 21.151], [5.778, 4.736, 18.648], [2.11, 4.026, 13.217], [0.432, 8.503, 15.433], [4.063, 9.256, 14.925], [5.569, 10.44, 18.614], [0.715, 6.362, 13.977], [1.754, 4.018, 16.516], [9.133, 6.372, 16.995], [7.386, 6.083, 15.016], [0.146, 4.485, 12.227], [2.146, 5.502, 15.089]]}, "structure_after_r2SCAN": {"cell_angstrom": [10.5, 10.5, 28.0], "elements": "O Si Si O O O Si O O O O Si O Si Si O Si Si O O O Si Si O O O O O O O O O Si O O O Si Si O O O Si O O O O Si O Si O Si O O O O Si O O Si Si O O Si Si O O Si O Si O O O Hf O O Hf O O Hf O O O Hf Hf Hf O O Hf O O Hf O O Hf O O O Hf O O O O O O Hf Hf O O O O O O O O O O O Hf Hf O O O O O O Hf Hf O O Hf O O Hf Hf Hf O O O O Hf O Hf Hf Hf O O Bi Sc O O O O Bi Sc", "tags": "1101111001111010111110111011011110010100000000110000011001111100100100001221221122211221221112221111111221112112122212211121221222112222211112211111111111", "positions_angstrom": [[1.325, 2.324, 9.617], [1.666, 8.008, 9.454], [0.545, 3.571, 8.92], [7.422, 2.42, 12.056], [0.162, 4.544, 10.152], [4.964, 3.477, 12.161], [3.982, 3.572, 13.451], [4.433, 6.752, 5.334], [5.133, 9.379, 5.83], [8.441, 9.119, 10.222], [4.855, 5.53, 9.555], [9.252, 7.814, 10.696], [8.393, 10.429, 12.813], [8.955, 9.348, 6.97], [5.599, 9.81, 12.017], [5.259, 4.156, 5.39], [1.477, 7.915, 13.92], [8.069, 8.854, 13.187], [1.434, 8.977, 12.681], [5.368, 1.908, 10.2], [3.075, 7.643, 14.15], [8.358, 6.497, 8.224], [2.504, 9.695, 11.704], [4.426, 5.006, 14.173], [2.133, 0.741, 11.538], [4.256, 7.725, 7.771], [8.686, 6.579, 9.814], [2.718, 6.538, 16.762], [6.817, 6.023, 8.147], [6.491, 8.611, 12.662], [9.001, 7.807, 12.306], [8.168, 8.69, 14.764], [6.011, 0.631, 9.454], [9.848, 2.943, 7.946], [9.446, 10.3, 8.184], [4.011, 9.559, 12.316], [4.066, 5.213, 5.768], [0.842, 1.531, 10.961], [5.896, 3.523, 7.8], [5.955, 1.586, 5.874], [10.474, 4.151, 5.657], [6.244, 3.152, 6.254], [1.408, 8.662, 8.007], [2.59, 8.597, 5.766], [10.284, 9.016, 6.045], [8.441, 7.936, 7.544], [6.149, 2.963, 11.183], [10.15, 0.534, 10.537], [6.064, 0.06, 6.488], [7.864, 3.404, 6.067], [1.165, 8.214, 6.474], [2.559, 4.74, 5.32], [1.379, 4.453, 7.823], [7.602, 0.963, 9.486], [7.864, 1.847, 14.631], [1.242, 4.994, 6.271], [0.971, 6.608, 6.303], [2.476, 6.61, 9.333], [7.48, 1.243, 13.21], [8.92, 0.046, 9.657], [5.738, 9.867, 10.427], [6.806, 4.081, 10.19], [9.262, 3.897, 6.732], [3.867, 6.323, 8.56], [2.603, 9.032, 10.255], [5.434, 0.229, 7.988], [4.122, 8.143, 6.173], [0.326, 7.823, 10.33], [6.134, 4.733, 8.861], [9.126, 5.378, 7.374], [7.634, 10.082, 6.331], [3.843, 5.244, 7.367], [4.579, 2.324, 16.628], [6.282, 7.642, 20.602], [6.281, 10.365, 20.408], [1.0, 2.474, 17.047], [9.781, 7.641, 20.6], [8.033, 5.155, 22.363], [0.788, 7.639, 17.104], [1.032, 3.781, 18.543], [9.784, 10.365, 20.409], [1.031, 2.715, 22.413], [9.781, 3.862, 21.99], [9.683, 4.9, 18.234], [8.102, 2.173, 16.664], [4.53, 5.156, 22.363], [9.78, 2.391, 20.6], [6.152, 5.42, 15.19], [4.531, 7.964, 22.415], [8.031, 2.714, 22.418], [9.928, 10.352, 18.287], [1.066, 1.135, 18.724], [8.051, 6.104, 18.79], [9.783, 9.112, 21.992], [1.032, 7.964, 22.415], [1.032, 10.406, 22.366], [1.231, 9.165, 18.292], [2.696, 5.022, 18.2], [5.334, 7.391, 15.354], [6.352, 6.162, 17.04], [9.761, 3.541, 16.615], [4.504, 9.082, 18.828], [9.918, 1.06, 16.683], [1.03, 5.156, 22.363], [2.782, 3.862, 21.99], [8.059, 7.502, 16.369], [4.255, 2.468, 14.591], [6.191, 1.143, 16.709], [8.031, 10.404, 22.366], [4.512, 1.165, 18.692], [6.618, 8.683, 17.34], [9.783, 5.115, 20.406], [4.457, 6.221, 18.8], [2.782, 10.364, 20.408], [6.282, 5.116, 20.407], [6.282, 2.391, 20.603], [8.091, 0.813, 18.578], [6.282, 3.862, 21.99], [8.031, 6.527, 20.89], [3.494, 9.143, 16.615], [6.38, 3.702, 16.281], [0.995, 6.298, 18.726], [2.782, 2.39, 20.6], [5.952, 0.608, 12.936], [4.532, 2.715, 22.416], [4.531, 1.275, 20.891], [4.801, 7.689, 17.461], [8.032, 7.963, 22.417], [2.781, 5.115, 20.407], [2.782, 9.111, 21.991], [4.446, 3.823, 18.015], [9.421, 8.67, 17.382], [1.031, 6.526, 20.889], [6.282, 9.112, 21.992], [1.03, 1.276, 20.89], [2.781, 7.642, 20.599], [4.531, 10.406, 22.366], [2.763, 1.33, 16.75], [7.973, 3.534, 18.346], [2.931, 10.347, 18.256], [0.25, 2.414, 12.154], [8.031, 1.276, 20.892], [4.531, 6.527, 20.889], [6.369, 4.703, 18.39], [2.413, 3.993, 13.185], [0.829, 8.474, 15.266], [4.434, 9.148, 14.74], [6.181, 10.378, 18.353], [1.047, 6.357, 13.745], [2.295, 4.016, 16.308], [9.792, 6.287, 16.739], [7.858, 6.06, 14.811], [0.33, 4.456, 12.263], [2.561, 5.535, 14.875]]}, "run_times": ["melt and quench of 2 cells with the learned potential PET-MAD, 64 runs (154 atoms): 2,175 to 4,203 s each on 4 vCPUs (AMD EPYC, Intel Xeon).", "r²SCAN relaxation, 128 runs (154 atoms): 75 to 1,168 s each on 16 vCPUs (AMD EPYC, Intel Xeon).", "HSE06 single point, 4 runs (154 atoms): 345 to 671 s each on 16 vCPUs (AMD EPYC, Intel Xeon)."]}